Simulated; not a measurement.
{"formula": "Cd3As2", "space_group": "I4_1/acd", "property": "a calculation that gave no result", "of": "relaxed structure and ground state", "method": {"name": "r²SCAN-L", "program": "VASP 6.6.1", "in_general": "The crystal is relaxed with density functional theory in VASP, a plane-wave PAW code, using r²SCAN-L, a meta-GGA functional that takes the density's Laplacian in place of the orbitals' kinetic energy, with spin. DFT starts from a learned potential's guess (PET-MAD or PET-OMat) where that lies near the starting structure, and from the starting structure too where the guess goes far. A few collinear magnetic orders are tried wherever a moment survives, and the relaxation keeps the starting symmetry unless such an order lowers it. All this is at 0 K, for perfectly ordered crystals, without zero-point energy, spin–orbit coupling, a Hubbard U or long-range dispersion forces. VASP gives the energies, forces and stresses, and our own optimiser moves the atoms and the cell, with the stress corrected for the finite cutoff. With moments it converges badly in VASP at these settings. In our tests on 16 small magnets a tenth of its runs failed, and only four crystals had a result after four or more hours on 16 CPUs. Four elements that it doesn't take here converged in it to energies that seem too low by over 0.1 eV per atom, and a compound could do the same."}, "notes": ["Its times may leave out other runs that it had begun."], "structure": {"relaxed_in": null, "starting_structure": "a measured one from the Crystallography Open Database", "before_relaxation": {"space_group": "I4_1/acd", "origin_choice": 2, "cell": {"a": 12.633, "c": 25.427}, "sites": [["Cd", "32g", 0.1078, 0.1383, 0.3225], ["Cd", "32g", 0.1188, 0.1061, 0.0625], ["Cd", "32g", 0.1196, 0.1105, 0.6975], ["As", "16d", 0, 0.25, 0.2507], ["As", "16e", 0.2392, 0, 0.25], ["As", "32g", 0.0079, 0.004, 0.6268]]}}, "notes_on_the_results": {"notes": ["It was stopped before it finished."]}, "run_times": {"this_calculation": ["The learned potential PET-MAD, first guess at the structure, which DFT may not use (80 atoms): 16 s on 4 vCPUs (AMD EPYC).", "VASP, r²SCAN-L single point (80 atoms, 4 k-points, spin-polarised, light settings): 1.8 h on 16 vCPUs (AMD EPYC).", "The learned potential PET-OMat, finite-difference Hessian to precondition DFT's relaxation (80 atoms): 14 s on 4 vCPUs (AMD EPYC).", "VASP, r²SCAN-L relaxation, unfinished (80 atoms, 16 k-points): 5.0 h on 32 vCPUs (AMD EPYC).", "Together these used 189 vCPU-hours."]}}